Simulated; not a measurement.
{"formula": "Au6SnBi", "space_group": "Pmm2", "property": "Mössbauer parameters", "of": {"nucleus": "119Sn"}, "method": {"name": "r²SCAN", "program": "dft", "known_error": "In our tests its isomer shifts missed 27 measured ones by 0.12 mm/s on average, and its splittings were typically a quarter off, and too large for tin(II)."}, "notes": ["The parameters are for atoms at rest. Velocities are for the γ ray of 23.87 keV. The splitting has the sign of eQVzz, for the excited level's tabulated quadrupole moment Q of −132 mb (Stone, IAEA, INDC(NDS)-0833, 2021).", "The isomer shift is against CaSnO₃ or SnO₂, from the density at the nucleus by a straight line that is fitted to the measured shifts of 27 sites. How well it ranks similar crystals hasn't been tested.", "Spin–orbit coupling is left out, which can move the gradients at and beside Au, Sn and Bi. In our tests it moved some heavy elements' by next to nothing, and Bi's in Bi₂Se₃ by over half."], "values": {"sites": {"Sn": {"isomer_shift_mm_per_s": 2.64, "quadrupole_splitting_mm_per_s": 0.69, "Vzz_1e21_V_per_m2": -8.3, "asymmetry": 0.15, "Vzz_axis": "along a"}}}, "structure": {"cell": {"a": 4.429, "b": 6.24, "c": 5.92}, "sites": [["Au", "1a", 0, 0, 0], ["Au", "1d", 0.5, 0.5, 0.4686], ["Au", "2g", 0, 0.247, 0.5913], ["Au", "2h", 0.5, 0.269, 0.9103], ["Sn", "1b", 0, 0.5, 0.1269], ["Bi", "1c", 0.5, 0, 0.3626]], "relaxed_in": "r²SCAN", "starting_structure": "a calculated one from the Alexandria database"}, "ground_state": {"method": "r²SCAN", "program": "dft", "energy_above_hull_meV_per_atom": 61, "magnetic_order": "none"}, "notes_on_the_results": {"notes": ["By Löwdin's projections, Sn's valence shell holds 1.79 s and 2.75 p electrons, of which the p orbital along the axis of Vzz holds 0.96 electrons, and the two across it 0.89 each on average. These counts move charge from anions to cations, so they compare only between sites with like neighbours, and to about 0.03 electron. In our tests an imbalance of under 0.2 electron followed the gradient poorly. In a few test crystals an s electron was worth about +3.6 mm/s of shift, and a p electron −0.4."]}, "run_times": {"this_property": ["r²SCAN single point with electric field gradients, 2 runs (8 atoms): 12 s (1,120 k-points) and 20 s (2,340 k-points) on 16 vCPUs (AMD EPYC).", "r²SCAN single point (8 atoms, 560 k-points): 1.8 min on 4 vCPUs (Intel Xeon).", "Together these used 16 vCPU-minutes."]}}